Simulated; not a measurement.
{"formula": "NpGe3", "space_group": "Pm-3m", "property": "altermagnetism and spin splitting", "method": {"name": "r²SCAN", "program": "dft", "known_error": "Its classing of a given order agreed with a second analysis for all 137 antiferromagnets in our tests, so it is as sure as the calculated order and structure."}, "notes": ["These values belong to the calculated collinear order, which may well not be the real one, and another order would have others.", "The values leave out spin–orbit coupling.", "The remaining notes are on the crystal's structure and ground state.", "A partly filled 5f shell has several states in r²SCAN, and a calculation can end in one that is up to 0.1 eV per atom above the lowest, with another gap and another ranking of the magnetic orders. In our tests, r²SCAN's volumes for metals with moments on uranium, plutonium or americium ran from 6% too small to 15% too large.", "The moments on neptunium are the spins alone, without the orbital moment, which opposes the spin and is usually as large or larger. The real moments on neptunium, and their order, may be quite different, and in many such metals they vanish.", "DFT can miss strong correlation in the 5f bands of neptunium, so the real states at the Fermi level may be quite different.", "r²SCAN can give a metal moments that are too large, or that the real one lacks, and can choose the wrong order."], "caution": "The crystal's structure or ground state is in some doubt; see the notes after the results.", "structure": {"cell": {"a": 4.253}, "sites": [["Np", "1a", 0, 0, 0], ["Ge", "3c", 0, 0.5, 0.5]], "relaxed_in": "r²SCAN", "starting_structure": "a calculated one from the Materials Project"}, "values": {"is_altermagnet": false, "largest_spin_moment_within_a_sphere_μB": 3.36}, "ground_state": {"method": "r²SCAN", "program": "dft", "energy_above_hull_meV_per_atom": 42, "magnetic_order": "antiferromagnetic"}, "notes_on_the_results": {"notes": ["In the calculated order, spins are opposed in 1/3 of the Np–Np pairs at 4.25 Å and in 2/3 at 6.01 Å. The real crystal's pattern can be another.", "It isn't an altermagnet, since a translation takes one spin's atoms to the other's, which makes the two spins' bands the same at every k-point. None of the orders that were searched is one.", "The remaining notes are on the crystal's structure and ground state.", "In its magnetic order, a distortion strains the crystal by up to 1.3%, which is averaged out in the structure that is given."]}}